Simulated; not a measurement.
{"formula": "FeSe2", "space_group": "Pnnm", "property": "sound speeds, the Debye temperature, and rough estimates of the thermal conductivity", "method": {"name": "Christoffel's equation for sound, starting from the crystal as relaxed in PBEsol", "program": "dft", "run_in": "PBEsol", "by_quantity": ["Debye temperature, longitudinal speed of sound, transverse speed of sound: PBEsol, from the elastic constants"], "in_general": "The elastic constants, from strained cells in the ground state's own method, give the speeds and the Debye temperature. Cahill's model gives the conductivity of a glass, and Slack's formula a rough one for the crystal, with no scattering calculated and the anharmonicity guessed from Poisson's ratio. In our test on 51 measured crystals, with r²SCAN's elastic constants, Slack's was typically off by a factor of 2.6, either way. The ground state's own program gives the stresses. Our own scripts fit the elastic constants to them, and apply the published formulas."}, "values": {"longitudinal_sound_speed_of_a_polycrystal_in_km/s": 6.09, "shear_sound_speed_of_a_polycrystal_in_km/s": 3.73, "Debye_mean_of_the_sound_speeds_in_km/s": 4.09, "highest_sound_speed_in_any_direction_in_km/s": 6.67, "lowest_sound_speed_in_any_direction_in_km/s": 3.19, "acoustic_impedance_of_a_polycrystal_in_MRayl": 45.4, "Debye_temperature_from_the_elastic_constants_in_K": 484, "least_lattice_thermal_conductivity_at_300_K_by_Cahill's_model_in_W/(m_K)": 1.03, "lattice_thermal_conductivity_at_300_K_by_Slack's_formula_in_W/(m_K)": 40.6}, "structure": {"cell": {"a": 4.722, "b": 5.689, "c": 3.546}, "sites": [["Fe", "2a", 0, 0, 0], ["Se", "4g", 0.2188, 0.3667, 0]], "relaxed_in": "PBEsol", "starting_structure": "a measured one from the Crystallography Open Database"}, "notes_on_the_results": {"notes": ["Sound, from the elastic constants by the DFT code's PBEsol: in a polycrystal 6.09 km/s lengthwise and 3.73 in shear, from a bulk modulus of 139 GPa, a shear modulus of 103 GPa and a density of 7.45 g/cm³. Its acoustic impedance is 45.4 MRayl.", "The three waves' speeds in km/s are 5.71, 4.18 and 3.95 along a; 6.67, 4.18 and 3.20 along b; 5.94, 3.95 and 3.20 along c. Over all directions they range from 3.19 to 6.67.", "Debye temperature: 484 K, from a mean speed of 4.09 km/s, which is over the single crystal's directions and weights the slowest waves most.", "Cahill's model gives 1.03 W/(m K) at 300 K for the conductivity that its lattice would have as a glass, which is roughly the least that it could have.", "Slack's formula gives 41 W/(m K) at 300 K, for 6 atoms in the primitive cell and a Grüneisen parameter of 1.29, which is only guessed from Poisson's ratio, 0.20. No scattering of phonons was calculated."]}, "run_times": {"this_calculation": ["PBEsol relaxation in a fixed cell for the elastic constants, 6 runs (6 atoms, 3,192 k-points, 3 steps): 28 to 55 s each on 16 vCPUs, summing to 3.6 min."]}}